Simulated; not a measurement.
{"formula": "YPt3", "space_group": "Pm-3m", "property": "relaxed structure and ground state", "method": {"name": "revPBE+D3", "program": "dft", "in_general": "The crystal is relaxed with density functional theory in a plane-wave PAW code, using revPBE+D3, with spin. That is revPBE, a GGA functional, with the D3(BJ) correction for dispersion forces. DFT starts from a learned potential's guess (PET-MAD or PET-OMat) where that lies near the starting structure, and from the starting structure too where the guess goes far. A few collinear magnetic orders are tried wherever a moment survives, and the relaxation keeps the starting symmetry unless such an order lowers it. All this is at 0 K, for perfectly ordered crystals, without zero-point energy, spin–orbit coupling or a Hubbard U."}, "values": {"volume_Å3_per_atom": 16.61, "density_g_per_cm3": 16.85, "formation_energy_eV_per_atom": -0.996, "band_gap_eV": 0.0, "magnetic_order": "none"}, "structure": {"cell": {"a": 4.05}, "sites": [["Y", "1a", 0, 0, 0], ["Pt", "3c", 0, 0.5, 0.5]], "relaxed_in": "revPBE+D3", "starting_structure": "a measured one from the Crystallography Open Database", "before_relaxation": {"space_group": "Pm-3m", "cell": {"a": 4.069}, "sites": [["Y", "1a", 0, 0, 0], ["Pt", "3c", 0, 0.5, 0.5]]}}, "measured": ["Measured at an unlisted temperature: a = 4.069 Å (Erdmann and Keller, Journal of Solid State Chemistry 7, 40, 1973; COD 1537937). The relaxed volume is 1.4% smaller."], "notes_on_the_results": {"notes": ["Relaxed YPt₃: space group Pm-3m, 4 atoms in the primitive cell, 16.61 Å³ per atom, 16.85 g/cm³", "Neighbours: Y has 12 Pt at 2.86 Å [cuboctahedron]. Pt has 4 Y at 2.86 Å and 8 Pt at 2.86 Å [cuboctahedron].", "Formation energy: −0.996 eV per atom, from hcp Y (space group P6_3/mmc) and fcc Pt (space group Fm-3m).", "Magnetism: no moments. No lower state came from starting with parallel spins.", "Band gap (revPBE+D3): none, so it is a metal. The density of states at the Fermi level, averaged over about 0.1 eV, is 0.75 per eV per atom."]}, "run_times": {"this_calculation": ["revPBE+D3 single point, 4 runs (4 atoms): from 3 s (128 k-points, spin-polarised) to 6 s (500 k-points, spin-polarised, light settings) on 4 vCPUs (AMD EPYC), summing to 18 s.", "revPBE+D3 relaxation, 2 runs (4 atoms, 4 steps): 4 s (9×9×9 k-mesh) and 17 s (3,456 k-points) on 4 vCPUs (AMD EPYC).", "revPBE+D3 single point with band energies (4 atoms, 686 k-points, bands at 140 k-points): 6 s on 4 vCPUs (AMD EPYC).", "s-dftd3, D3 dispersion energies at several volumes (4 atoms): 1 s on 4 vCPUs (AMD EPYC).", "Together these used 3.1 vCPU-minutes."]}}